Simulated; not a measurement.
{"formula": "Mn2C", "space_group": "Pbcn", "property": "magnetic moments under pressure", "method": {"name": "r²SCAN, from cells of slightly less and more volume with the shape and atoms relaxed, at 0 K", "program": "dft", "known_error": "In our tests of r²SCAN on three strongly magnetic metals, the net moment's fall with pressure was within 12% of the measured one in two of them, but three times too small in YFe₂, and in 29 crystals whose d ln m/d ln V was 1 or more, another meta-GGA found no magnetic order in half, and typically differed by a factor of two in the rest."}, "notes": ["r²SCAN can give V, Cr or Mn moments that are too large, or that the real metal lacks, and may then make it far too soft. In one test, on ten metals in which a third or more of the atoms were of those elements and had at least 1 μB, three bulk moduli were 24 to 43% below the measured ones, and the rest within 18%.", "The remaining notes are on the crystal's structure and ground state.", "r²SCAN can give a metal moments that are too large, or that the real one lacks, and can choose the wrong order."], "caution": "The crystal's structure or ground state is in some doubt; see the notes after the results.", "values": {"log_moment_slope_with_log_volume": 1.09, "hydrostatic_bulk_modulus_GPa": 156}, "structure": {"cell": {"a": 4.498, "b": 5.619, "c": 4.98}, "sites": [["Mn", "8d", 0.2608, 0.121, 0.0841], ["C", "4c", 0, 0.3633, 0.25]], "relaxed_in": "r²SCAN", "starting_structure": "a calculated one from the Open Quantum Materials Database"}, "ground_state": {"method": "r²SCAN", "program": "dft", "energy_above_hull_meV_per_atom": 25, "magnetic_order": "ferromagnetic"}, "notes_on_the_results": {"notes": ["With 2% less and more volume (steps of 0.02 in ln V), and the shape and atoms relaxed, in the same magnetic order, the pressure changes by +3.12 and −3.12 GPa, which is a bulk modulus of 156 GPa. Each 1% of volume changes a by 0.37%, b by 0.29% and c by 0.34%.", "The integral of the spin density's size, which is 2.04 μB per atom, changes by −2.34% when squeezed and by +2.02% when stretched, so d ln m/d ln V is 1.09. The net moment changes by −0.124 and +0.101 μB per formula unit.", "The remaining notes are on the crystal's structure and ground state.", "The crystal lies 25 meV per atom above another structure of this formula, one built by analogy with a form of Fe₂C, in space group Pnnm."]}, "run_times": {"this_property": ["r²SCAN relaxation in a fixed cell, 6 runs (12 atoms, 672 k-points, spin-polarised): from 19 s (1 step) to 37 s (3 steps) on 16 vCPUs (AMD EPYC), summing to 3.1 min."]}}